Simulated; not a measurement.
{"formula": "Sc10Sn3Te3", "space_group": "P-62m", "property": "Mössbauer parameters", "of": {"nucleus": "119Sn"}, "method": {"name": "r²SCAN", "program": "dft", "known_error": "In our tests its isomer shifts missed 27 measured ones by 0.12 mm/s on average, and its splittings were typically a quarter off, and too large for tin(II)."}, "notes": ["The parameters are for atoms at rest. Velocities are for the γ ray of 23.87 keV. The splitting has the sign of eQVzz, for the excited level's tabulated quadrupole moment Q of −132 mb (Stone, IAEA, INDC(NDS)-0833, 2021).", "The hyperfine field rests on the calculated magnetic order, leaves out its orbital and dipolar parts, and isn't given as a value. At Sb in Pd₂MnSb it was 15% too large (Phys. Rev. C 13, OSTI 7362589).", "The isomer shift is against CaSnO₃ or SnO₂, from the density at the nucleus by a straight line that is fitted to the measured shifts of 27 sites. How well it ranks similar crystals hasn't been tested.", "Spin–orbit coupling is left out, which can move the gradients at and beside Sn and Te. In our tests it moved some heavy elements' by next to nothing, and Bi's in Bi₂Se₃ by over half.", "The gradients are those of the magnetic state, whose order, uneven filling of the orbitals or slight distortion can give a site a gradient or an asymmetry that the structure's symmetry forbids.", "The remaining notes are on the crystal's structure and ground state.", "r²SCAN can give a metal moments that are too large, or that the real one lacks, and can choose the wrong order."], "values": {"sites": {"Sn": {"isomer_shift_mm_per_s": 1.76, "quadrupole_splitting_mm_per_s": -0.76, "Vzz_1e21_V_per_m2": 8.91, "asymmetry": 0.41, "Vzz_axis": "along c", "contact_hyperfine_field_T": null}}}, "structure": {"cell": {"a": 8.479, "c": 5.924}, "sites": [["Sc", "3f", 0.2451, 0, 0], ["Sc", "3g", 0.7534, 0, 0.5], ["Sc", "4h", "1/3", "2/3", 0.2499], ["Sn", "3f", 0.613, 0, 0], ["Te", "3g", 0.3855, 0, 0.5]], "relaxed_in": "r²SCAN", "starting_structure": "a calculated one from the Alexandria database"}, "ground_state": {"method": "r²SCAN", "program": "dft", "energy_above_hull_meV_per_atom": 36, "magnetic_order": "ferromagnetic"}, "notes_on_the_results": {"notes": ["At Sn the calculation gives a contact hyperfine field of −13.4 T, counted as positive along the crystal's net spin moment.", "By Löwdin's projections, Sn's valence shell holds 1.43 s and 3.56 p electrons, of which the p orbital along the axis of Vzz holds 1.14 electrons, and the two across it 1.21 each on average. These counts move charge from anions to cations, so they compare only between sites with like neighbours, and to about 0.03 electron. In our tests an imbalance of under 0.2 electron followed the gradient poorly. In a few test crystals an s electron was worth about +3.6 mm/s of shift, and a p electron −0.4."]}, "run_times": {"this_property": ["r²SCAN single point with electric field gradients, 2 runs (16 atoms, spin-polarised): 40 s (324 k-points) and 97 s (704 k-points) on 16 vCPUs (AMD EPYC).", "r²SCAN single point (16 atoms, 324 k-points, spin-polarised): 55 s on 16 vCPUs (AMD EPYC).", "Together these used 51 vCPU-minutes."]}}